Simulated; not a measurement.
{"formula": "In2Se2S", "space_group": "C2/m", "property": "point defect", "of": {"defect": "Mg on In's site", "site": ["In", "4i", 0.3357, 0, -0.0011]}, "method": {"name": "HSE06 supercell at one k-point, with the atoms held where r²SCAN+rVV10 left them after a search in PBEsol, and corrected for its size", "program": "VASP 6.6.1, with our DFT code for the band gap and the permittivities, and pydefect 0.10.1 for the correction", "known_error": "Only two deep acceptors' levels were checked, which were 0.06 and 0.13 eV deeper than measured; it binds localised holes less deeply than our study in r²SCAN, by up to 2 eV in the widest gaps."}, "notes": ["Charges from +3 to −1 were calculated, in a supercell of 50 atoms whose images lie 10.4 Å apart. There, at one mean-value k-point, away from Γ, VASP relaxed 17 defect structures with PBEsol, and then, with r²SCAN+rVV10, the best at each charge that the defect held. A relaxation stops, often at its first step in the second functional, once it is predicted to gain under 4 meV more in the first or 8 meV in the second, and that gain is counted. One that runs out of steps may have up to 50 meV left. The size correction (after Kumagai and Oba) uses a static permittivity of 8.2 to 15.2 by axis. Of two sites it is on the one that is lowest at a charge of −1, by 0.19 eV in PBEsol. Its other charges were started only there, and on another site its levels may differ.", "This Mg has no valence electron left to give once the defect's charge is −1, so at +1 and +3 the further holes are on the host's atoms. Only the nearest neighbours are listed, so longer bonds may be left out.", "The remaining notes are on the crystal's structure and ground state.", "The gap in r²SCAN+rVV10 is typically 20 to 30% too narrow, by our tests."], "caution": "Some of these results are doubtful; see the notes after them.", "structure": {"cell": {"a": 20.118, "b": 3.967, "c": 6.797, "beta": 88.14}, "sites": [["In", "4i", 0.1189, 0, 0.4444], ["In", "4i", 0.3357, 0, -0.0011], ["Se", "4i", 0.1009, 0, 0.8141], ["Se", "4i", 0.4396, 0, 0.7226], ["S", "4i", 0.2209, 0, 0.2099]], "relaxed_in": "r²SCAN+rVV10", "starting_structure": "a calculated one from the Alexandria database"}, "values": {"host_band_gap_eV": 1.99, "stable_charges": null, "transition_levels": [{"charges": "+3/+1", "above_valence_band_eV": null, "below_conduction_band_eV": null}, {"charges": "+1/-1", "above_valence_band_eV": null, "below_conduction_band_eV": null}]}, "ground_state": {"method": "r²SCAN+rVV10", "program": "our DFT code", "energy_above_hull_meV_per_atom": 45, "magnetic_order": "none"}, "notes_on_the_results": {"notes": ["The perfect crystal gains by a distortion that a defect or a carrier set off in another calculation, so it is probably unstable at 0 K, and these numbers are for the undistorted form.", "VASP then ran HSE06 on five of the defect's structures and on the perfect cell, with the atoms held. Those are the states that were stable in r²SCAN or might become so, and the hybrid hasn't tested any other charge. The valence-band top is the perfect cell's highest level, moved by r²SCAN's step from its k-point to the true top, and the gap of 2.0 eV is HSE06's by our DFT code.", "As the Fermi level rises through the gap, the defect's charge seems to go from +3 to +1, then −1. (+3/+1) isn't settled, and came out 0.18 eV above the valence-band top and 1.81 eV below the conduction-band bottom. It takes more than one electron at once, and there the charge +2 lies at most 0.18 eV higher (which is what a free hole adds to the charge of +1), so the size of any negative U isn't known. (+1/−1) isn't settled: at a charge of 0, the study in r²SCAN, with self-interaction taken out, traps its hole, and the hybrid binds it less than that study does, and by under 0.6 eV if at all, on a structure from that study. Whatever that state's energy, the charges +1 and −1 cross 0.45 eV above the valence-band top and 1.54 eV below the conduction-band bottom, so the acceptor level is at least that deep. The charge of +1 may not be stable at all, since the state at a charge of 0 may lie lower.", "Counting from the valence-band top, the study from r²SCAN+rVV10's energies, in the same gap, has (+3/0) unsettled at 0.05 eV; (0/−1) at 0.51 eV. That study's energy at a charge of 0 isn't plain r²SCAN's, whose self-interaction tends to spread a carrier. The trapped hole's energy is taken from its orbital, as calculated in the same structure without that carrier.", "At a charge of −1, it has 3 S at 2.61 to 2.69 Å and 3 Se at 2.68 to 2.76 Å, where In had 3 S at 2.68 to 2.71 Å and 3 Se at 2.70 to 2.77 Å. At a charge of +1, it has 3 Se at 2.60 to 2.71 Å and 3 S at 2.61 to 2.78 Å, where In had 3 S at 2.68 to 2.71 Å and 3 Se at 2.70 to 2.77 Å, and one S atom has moved 2.3 Å off its site, and two S have formed a bond of 2.09 Å. At a charge of +3, it has 2 S at 2.44 Å and 2 Se at 2.46 to 2.51 Å, where In had 3 S at 2.68 to 2.71 Å and 3 Se at 2.70 to 2.77 Å (of which 1 Se is now 3.26 Å away and 1 S is now 3.48 Å away), and lies 1.0 Å off the site, and one S atom has moved 2.0 Å towards the defect's site, and two S have formed a bond of 2.06 Å.", "With self-interaction taken out, the study in r²SCAN traps a hole 0.51 eV from the valence-band top, at a charge of 0. Methods can differ by half an eV or more on such a carrier, even on one structure.", "That near the valence-band top, and at so high a charge, (+3/+1) may not lie in the gap at all, given the error of the correction for the cell's size.", "These further numbers aren't settled. A state at a charge of 0 isn't counted, since a carrier is bound less than in r²SCAN with its self-interaction taken out. If it is counted, then by HSE06's own states, at +3, +1, 0 and −1, the metastable (0/−1) lies 0.28 eV above the valence-band top.", "The remaining notes are on the crystal's structure and ground state.", "The crystal's relaxation moved far from the starting structure."]}, "run_times": {"this_property": ["Our DFT code, r²SCAN single point, 2 runs (10 atoms): 8 s (36 k-points) and 16 s (144 k-points) on 4 vCPUs (AMD EPYC).", "Our DFT code, r²SCAN single point with band energies (10 atoms, 36 k-points, bands at 99 k-points): 9 s on 16 vCPUs (AMD EPYC).", "Our DFT code, r²SCAN single point with band energies, 2 runs (10 atoms, 36 k-points): 8 s (bands at 15 k-points) and 17 s (bands at 59 k-points) on 4 vCPUs (AMD EPYC).", "Our DFT code, HSE06 single point with band energies (10 atoms, 36 k-points, bands at 6 k-points): 94 s on 16 vCPUs (Intel Xeon).", "Our DFT code, r²SCAN single point with band energies (10 atoms, 100 k-points, bands at 4 k-points): 13 s on 4 vCPUs (Intel Xeon).", "Our DFT code, r²SCAN DFPT Γ-point phonons, permittivity and Born charges with their ground state (10 atoms, 60 k-points, 240-point k-mesh for the density and further k-points of its own for the field's response): 96 s on 16 vCPUs (Intel Xeon).", "pydefect, finite-size charge corrections, 29 runs: 2 to 4 s each on 4 vCPUs, summing to 74 s.", "Its runs, timed or not, include those on the perfect crystal, and the semilocal search for the defect's structures."]}}